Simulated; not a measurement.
{"defect": "Si in place of Al", "place": "4.8 Å into the amorphous Al₂O₃ from interface 2, amorphous In₃GaZn₂O₈ over amorphous Al₂O₃", "stack": "amorphous Al₂O₃ on amorphous In₃GaZn₂O₈", "series": ["Si on the Al site of amorphous Al₂O₃ in a stack of amorphous Al₂O₃ on amorphous In₃GaZn₂O₈, by its depth at interface 2, amorphous In₃GaZn₂O₈ over amorphous Al₂O₃"], "model": "The clean cell has 270 atoms and is 11.0 × 11.0 Å in the plane. It repeats 15 Å of amorphous In₃GaZn₂O₈ and 12 Å of amorphous Al₂O₃, with no vacuum. The periodic stack has 15 Å of amorphous In₃GaZn₂O₈ and 12 Å of amorphous Al₂O₃, with two abrupt interfaces and no hydrogen. Both glasses were melted and quenched together, with walls to keep their cations from mixing, on the learned potential NEP89, and then annealed on the learned potential PET-MAD, while a restraint kept the layers from polarising along the normal. This one was chosen from 8 that r²SCAN relaxed, by their energies, gaps, built-in fields and odd coordinations. It was quenched as InGaZnO₄, and In then replaced half of the Ga, evenly in depth and on the sites with more neighbours. r²SCAN aged it by keeping whichever of 882 local disturbances lowered it, and relaxed its atoms and its period at a fixed area. The glass rearranged on that replacement, with atoms moving by up to 2.1 Å, so a site may have other neighbours than in the InGaZnO₄ stack. It is one model of many possible local structures.", "method": "Plane-wave PAW DFT in our DFT code, with waves that fade out about a cutoff of 510 eV and end at 561, the one k-point (¼, ¼, ¼) and 0.01 eV of Gaussian smearing. The meta-GGA r²SCAN and the screened hybrid HSE06 each relaxed all the atoms, at a fixed lattice. The learned potential PET-MAD, which knows no charge, relaxed 80 starts near this site and proposed 12 forms. Rough neutral single points, and then the relaxed states' orbitals, suggested which charges could be stable with the Fermi level between about -0.3 and 3.9 eV on HSE06's scale below. No charge past ±4 was tried, nor past ±2 in a cell that differs from the clean one only by an O atom or an added H. r²SCAN relaxed the likeliest forms, and some that were built by rule, with the charge +1 or 0. In each charge that it held, it also relaxed any new form among the lowest two that another learned potential found from those forms and 32 or more distortions. That search had two rounds, whose starts and forms are counted together, repeats included. The second had more and other distortions, and handed up to twice as many forms to r²SCAN. HSE06 relaxed the lowest of them and further starts, with the charge +1 or 0. Each charge's lowest state was then solved again, in every functional, with a free spin and a search for lower electronic states. A charge counts only if it stays at the defect. Its periodic images are removed by this study's own solution of Komsa and Pasquarello's model, with a Gaussian charge and a fitted dipole between layers of calculated permittivity, lined up at the far atoms. As a check, HSE06 relaxed each state again in a cell of twice the area, without that search. A layer's band edges are calculated apart, in the same functional on a k-mesh, and lined up by the potential at its inner atoms. They are the bulk material's, and lack a thin layer's confinement, though a monolayer's are those of the lone sheet. A crystal's have r²SCAN's shift from spin–orbit coupling, which nothing else has, and a glass's lie in the tails of its bands. No energy has vibrations or temperature.", "known_errors": "Against 10 measured levels of dangling bonds at Si and SiC under SiO₂, HSE06 was 0.58 eV off on average (28% of the gap). That failed our check, as it did no better between like cases than predicting no change. On Si its +1/0 levels were on average 0.31 eV too low (28%), and its 0/−1 levels 0.13 eV too high (12%). On SiC those of a C adatom over a second-layer C, which may not be the measured centre, were 2.01 eV too high (62%). Against 46 measured levels of main-group defects in bulk crystals, placed in the middle of such stacks' channels, HSE06 gave a value for 43, and was 0.13 eV off on average (7% of the gap). That missed our marks, but beat predicting no change between like cases. Against 24 measured levels of transition metals placed likewise, HSE06 was 0.18 eV off on average (13% of the gap). That passed our check. Against 9 measured levels in insulators, which are less surely assigned, HSE06 gave a value for 7, and was 0.54 eV off on average (8% of the insulator's calculated gap), mostly too low. That missed our marks, but beat predicting no change between like cases. Against 36 measured valence offsets at insulators, HSE06 was 0.73 eV off on average (36% of their size), mostly too low. That missed our marks, but beat predicting no change between like cases. HSE06's isotropic hyperfine couplings were a median of 22% from 9 measured ones. That missed our marks, but beat predicting no change between like cases. A 4×4 k-mesh moved r²SCAN's formation energies of seven defects by up to 0.03 eV (about 1%) in a stack on Si that is 12 Å wide, and a Si vacancy's by 0.18 eV (about 5%) in one of 11 Å. The search for forms had one round unless the method says two, and it can miss a lower one, above all in a glass. After one round, a harder search put some charge over 0.1 eV lower in r²SCAN in 18 of 70 random defects, by 0.55 eV on average (19% of those formation energies) and up to 1.3. After two, a third round did so in 8 of 50 others, by 0.47 eV on average (23% of those formation energies) and up to 1.0. A state with fewer than two unpaired electrons had our DFT code's light search for lower electronic states, and its standard one lowered none of 180 such states. In 139 defects, VASP's r²SCAN levels on the same structures differed by 0.02 eV on average (0.8% of the first layer's HSE06 gap).", "notes": ["In charge +1 the atoms ended in different forms in HSE06 and r²SCAN, so part of their difference is one of structure.", "None of the other charges that were tried gave HSE06 a deep level in that range. This cell can't show a shallow level.", "The defect may have further levels in its own layer's wider gap, since a charge whose orbital lies in the bands of amorphous In₃GaZn₂O₈ can't be kept on it here."], "conventions": "Edges, levels and orbitals count from each functional's own valence edge of amorphous In₃GaZn₂O₈, where that layer comes nearest to the defect. A formation energy has the Fermi level there, and exchanges atoms with Si and fcc Al. A solid element has its r²SCAN structure, a dense k-mesh, and no spin unless it's Cr, Mn, Fe, Co or Ni. A hybrid's energy for a metal is a doubtful zero, as the program often warned there of an unstable state, and its search lowered Co and Ni by 0.1 to 0.3 eV an atom. Atoms keep their numbers in the clean stack. The near atoms' places count from the defect's centre, with z across the layers. Each is at its periodic image nearest that, so a bond may cross the cell's edge. An IAO charge is an atom's charge in our DFT code's intrinsic atomic orbitals.", "the_site_in_the_clean_stack_in_HSE06": {"atoms": [{"atom": "Al151", "bonds_angstrom": ["O 1.812", "O 1.816", "O 1.831", "O 1.864", "O 1.990"], "iao_charge": 1.32}]}, "band_edges_eV": {"HSE06": {"amorphous In₃GaZn₂O₈": {"valence": 0.0, "conduction": 2.26}, "amorphous Al₂O₃": {"valence": -0.27, "conduction": 5.16}}, "HISS": {"amorphous In₃GaZn₂O₈": {"valence": 0.0, "conduction": 3.19}, "amorphous Al₂O₃": {"valence": -0.37, "conduction": 6.14}}, "TASK": {"amorphous In₃GaZn₂O₈": {"valence": 0.0, "conduction": 2.07}, "amorphous Al₂O₃": {"valence": -0.39, "conduction": 5.72}}, "r²SCAN": {"amorphous In₃GaZn₂O₈": {"valence": 0.0, "conduction": 1.18}, "amorphous Al₂O₃": {"valence": -0.27, "conduction": 4.1}}}, "lowest held charges as the Fermi level rises through the gap of amorphous In₃GaZn₂O₈": {"HSE06": ["+1"], "HISS": ["+1"], "TASK": ["+1"], "r²SCAN": ["+1"]}, "charge_states": [{"charge": "+1", "formation_energy_eV": {"HSE06": -1.62, "HISS": -2.1, "r²SCAN": -0.64}, "in_HSE06": {"net_spin_moment_mu_B": 0, "atoms": [{"atom": "Si271", "bonds_angstrom": {"O236": 1.691, "O233": 1.704, "O139": 1.715, "O217": 1.731, "O125": 1.858}, "iao_charge": 1.74}, {"atom": "Zn44", "bonds_angstrom": {"O193": 1.876, "O138": 1.887, "O74": 2.123, "O104": 2.157}, "bond_angles_degrees": [87.0, 87.8, 94.2, 106.6, 108.4, 154.0], "iao_charge": 1.51, "iao_charge_in_the_clean_stack": 1.52}, {"atom": "O264", "bonds_angstrom": {"Al178": 1.752, "In14": 2.108, "Ga11": 2.158}, "bond_angles_degrees": [86.9, 108.9, 164.2], "iao_charge": -0.92, "iao_charge_in_the_clean_stack": -1.0}, {"atom": "O134", "bonds_angstrom": {"Al149": 1.77, "Al182": 1.793, "Al171": 2.066}, "bond_angles_degrees": [90.6, 118.0, 128.5], "iao_charge": -0.89, "iao_charge_in_the_clean_stack": -0.89}, {"atom": "Al179", "bonds_angstrom": {"O112": 1.751, "O216": 1.779, "O106": 1.793, "O62": 1.825}, "bond_angles_degrees": [89.0, 102.6, 104.9, 110.5, 114.2, 133.4], "iao_charge": 1.28, "iao_charge_in_the_clean_stack": 1.27}, {"atom": "Al147", "bonds_angstrom": {"O250": 1.699, "O262": 1.729, "O230": 1.735, "O259": 1.794}, "bond_angles_degrees": [96.8, 99.1, 103.3, 110.1, 112.5, 130.2], "iao_charge": 1.35, "iao_charge_in_the_clean_stack": 1.34}, {"atom": "O233", "bonds_angstrom": {"Si271": 1.704, "Al141": 1.842, "Al150": 1.91}, "bond_angles_degrees": [102.8, 107.5, 112.3], "iao_charge": -0.86, "iao_charge_in_the_clean_stack": -0.84}, {"atom": "Al150", "bonds_angstrom": {"O234": 1.795, "O270": 1.822, "O199": 1.871, "O233": 1.91, "O219": 1.938}, "iao_charge": 1.32, "iao_charge_in_the_clean_stack": 1.28}], "new_bonds_angstrom": {"Ga11–O264": 2.16, "Zn44–O104": 2.16, "O125–Si271": 1.86, "O134–Al171": 2.07, "O139–Si271": 1.71, "Al147–O259": 1.79, "O217–Si271": 1.73, "O233–Si271": 1.7, "O236–Si271": 1.69}, "broken_bonds_angstrom": {"Zn44–O264": 2.59, "O134–Al179": 2.61, "Al147–O233": 3.1, "Al150–O236": 2.78}, "largest_move_of_a_host_atom_angstrom": {"within 5 Å": 0.88, "beyond": 0.47}, "included_correction_for_periodic_images_eV": 0.01, "near_atoms_angstrom": {"Si271": [0.0, 0.0, 0.0], "O236": [1.27, 0.64, 0.92], "O233": [-0.19, 1.4, -0.95], "O139": [-1.19, 0.3, 1.2], "O217": [1.0, -1.31, -0.53], "O125": [-1.36, -0.96, -0.83], "Al141": [-1.07, 2.65, 0.07], "Al166": [-0.74, -0.02, 2.86], "Al175": [-1.93, -2.29, 0.2], "Al150": [1.48, 2.25, -1.32], "O270": [1.95, 0.74, -2.23], "Al174": [2.32, -0.98, -1.74], "O73": [0.05, -1.53, 2.82], "Al163": [-2.08, -0.77, -2.45], "O255": [-0.51, -3.2, 0.78], "Al158": [2.6, 1.67, 1.25], "Al142": [-3.23, 0.32, 0.97], "O219": [0.74, 3.55, -0.09], "O234": [3.0, 2.22, -0.37], "O230": [-0.99, -0.09, -3.66], "Al147": [-1.01, 1.62, -3.93], "O250": [-2.24, 2.41, -3.05], "O262": [0.66, 2.02, -4.1], "O199": [1.6, 3.82, -2.33], "O259": [-1.81, 1.58, -5.54], "Al178": [1.44, 3.29, -5.02], "O62": [2.39, -2.3, -6.03], "Al182": [4.06, -1.91, -5.4], "In14": [2.21, 0.83, -6.83], "O264": [1.63, 2.85, -6.71], "Al171": [4.93, -4.19, -4.13], "O216": [0.69, -4.21, -7.19], "O134": [4.75, -3.43, -6.04], "Al179": [2.41, -3.73, -7.15], "O138": [1.25, 0.71, -8.63], "Ga11": [1.09, 4.89, -7.17], "O106": [2.85, -5.46, -6.94], "Al149": [-4.88, -3.65, -7.15], "Zn44": [0.68, 2.45, -9.08], "O74": [-1.23, 1.63, -9.52], "O193": [0.47, 4.29, -8.78], "O112": [3.06, -3.29, -8.71], "O104": [1.14, 2.23, -11.18]}}, "change of HSE06's formation energy in a cell of twice the area, eV": 0.11, "higher_forms_without_the_electronic_search": {"r²SCAN": [{"eV_higher": 0.44, "net_spin_moment_mu_B": 0, "new_bonds_angstrom": {"O73–Si271": 1.78, "O125–Si271": 1.84, "O134–Al171": 2.1, "O139–Si271": 1.76, "O217–Si271": 1.71, "O236–Si271": 1.67}, "broken_bonds_angstrom": {"O134–Al179": 2.46}}, {"eV_higher": 0.53, "net_spin_moment_mu_B": 0, "new_bonds_angstrom": {"O125–Si271": 1.79, "O134–Al171": 2.14, "O139–Si271": 1.69, "O217–Si271": 1.71, "O233–Si271": 1.82, "O236–Si271": 1.71}}, {"eV_higher": 0.63, "net_spin_moment_mu_B": 0, "new_bonds_angstrom": {"Ga11–O264": 2.18, "Zn44–O104": 2.18, "O73–Al191": 2.04, "O123–Al166": 1.85, "O125–Si271": 1.93, "O134–Al171": 2.07, "O139–Si271": 1.7, "Al147–O259": 1.79, "O217–Si271": 1.73, "O233–Si271": 1.7, "O236–Si271": 1.67}, "broken_bonds_angstrom": {"Zn44–O264": 2.54, "O124–Al152": 2.52, "O134–Al179": 2.58, "Al147–O233": 3.15, "Al150–O236": 2.79, "Al166–O208": 2.95, "Al168–O250": 2.46}}, {"eV_higher": 1.31, "net_spin_moment_mu_B": 0, "new_bonds_angstrom": {"Ga11–O264": 2.1, "Zn44–O104": 2.15, "O125–Si271": 1.78, "O134–Al171": 2.04, "O139–Al141": 1.95, "Al147–O259": 1.79, "O217–Si271": 1.7, "O233–Si271": 1.72, "O236–Si271": 1.66, "O270–Si271": 1.93}, "broken_bonds_angstrom": {"In12–O259": 2.52, "Zn44–O264": 2.63, "O124–Al152": 2.44, "O134–Al179": 2.67, "Al141–O219": 2.59, "Al147–O233": 2.91, "Al150–O236": 2.76, "Al187–O249": 2.51}}]}}], "to_add_to_HSE06's_formation_energies_eV": {"with Al from amorphous Al₂O₃ that is in equilibrium with the element O": -7.49}, "charges_tried_and_not_held": {"HSE06": {"0": "an electron lay in the stack's own empty states, wholly or in part"}, "r²SCAN": {"0": "an electron lay in the stack's own empty states, wholly or in part"}}, "agreement_of_the_functionals": {"formation_energies_of_one_sign": "1 of 1"}, "run_times": ["r²SCAN relaxation in our DFT code (270 atoms): 64 s on 16 vCPUs (AMD EPYC).", "search of the defect's forms with the learned potential PET-MAD, 2 runs (270 atoms): 616 to 813 s each on 16 vCPUs (AMD EPYC).", "r²SCAN single point with a search for lower states in our DFT code (270 atoms): 129 s on 16 vCPUs (AMD EPYC).", "r²SCAN rough single points on the proposed forms in our DFT code, 4 runs (270 atoms): 74 to 168 s each on 16 vCPUs (AMD EPYC 9755, Intel Xeon 6975P-C).", "r²SCAN relaxation in our DFT code, 10 runs (270 atoms): 13 to 19 s each on one H100.", "relaxations with a learned potential, and not DFT, 2 runs (270 atoms): 9 to 15 s each on one shared H100.", "r²SCAN single point with a search for lower states in our DFT code (270 atoms): 13 s on one H100.", "HSE06 relaxation in our DFT code, 2 runs (270 to 540 atoms): 25 to 32 s each on one H200.", "HSE06 single point with a search for lower states in our DFT code (270 atoms): 598 s on 32 vCPUs (AMD EPYC).", "HSE06 relaxation in our DFT code, 3 runs (270 to 540 atoms): 24 to 47 s each on one H100.", "HSE06 single point with a search for lower states in our DFT code (270 atoms): 38 s on one H100.", "HISS single point with a search for lower states in our DFT code (270 atoms): 54 s on one H100.", "HISS single point with a search for lower states in our DFT code (270 atoms): 909 s on 32 vCPUs (Intel Xeon).", "TASK single point with a search for lower states in our DFT code (270 atoms): 13 s on one H100.", "TASK single point with a search for lower states in our DFT code (270 atoms): 136 s on 16 vCPUs (AMD EPYC)."]}